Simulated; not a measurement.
{"formula": "Tl2BaNb2O7", "space_group": "C2/m", "property": "effective masses", "method": {"name": "r²SCAN+rVV10 without spin–orbit coupling or phonons, as the bare bands' conductivity masses, averaged over each edge's carriers at 300 K", "program": "The DFT code and BoltzTraP2 26.3.1", "known_error": "In our tests against HSE06 with spin–orbit coupling, r²SCAN's mean masses were 8% off for the electrons of 12 semiconductors and 13% off for the holes of nine, which were mostly too light."}, "notes": ["A carrier's mass is the harmonic mean over directions.", "The distance to the next band is the least at one k-point, among the states within 0.1 eV of the edge.", "Values are capped at 50 mₑ. A heavier mass is only rough, and the interpolation's noise can make it far too light.", "Coordinates of k are in the reciprocal axes of the conventional cell.", "The remaining notes are on the crystal's structure and ground state.", "The gap in r²SCAN+rVV10 is typically 20 to 30% too narrow, by our tests."], "structure": {"cell": {"a": 5.713, "b": 5.681, "c": 11.465, "beta": 100.59}, "sites": [["Tl", "4i", 0.187, 0, 0.3942], ["Ba", "2a", 0, 0, 0], ["Nb", "4i", 0.4118, 0, 0.8094], ["O", "2b", 0, 0.5, 0], ["O", "4i", 0.3826, 0, 0.6463], ["O", "8j", 0.1902, 0.2509, 0.8239]], "relaxed_in": "r²SCAN+rVV10", "starting_structure": "a calculated one from the Alexandria database"}, "values": {"electron_mass_mₑ": 0.73, "electron_masses_by_direction_mₑ": {"along a": 0.43, "along b": 0.56, "normal to the ab plane": "over 50"}, "electron_density_of_states_mass_mₑ": 1.5, "effective_density_of_conduction_states_at_300_K_per_cm3": 4.8e+19, "conduction_bottom_at": "Γ", "distance_to_the_next_conduction_band_eV": 0.07, "hole_mass_mₑ": 1.1, "hole_masses_by_direction_mₑ": {"at 5° from a": 0.92, "along b": 1.2, "at 5° from the normal to the ab plane": 1.4}, "hole_density_of_states_mass_mₑ": 1.9, "effective_density_of_valence_states_at_300_K_per_cm3": 6.5e+19, "valence_top_at": "zone-boundary point k = (0.5, 0.5, −0.5)", "distance_to_the_next_valence_band_eV": 0.15}, "ground_state": {"method": "r²SCAN+rVV10", "program": "dft", "energy_above_hull_meV_per_atom": 0, "magnetic_order": "none"}, "notes_on_the_results": {"notes": ["Electrons, whose edge lies at Γ: 0.43 mₑ along a, 0.56 along b and 41000 normal to the ab plane, with a harmonic mean of 0.73. Their density-of-states mass, with all bands and valleys, is 1.55 mₑ. At the edge's own wavevector, the next band lies 0.08 eV higher. Among the states within 0.1 eV of the edge, that vertical distance falls to about 0.07 eV."]}, "run_times": {"this_property": ["r²SCAN+rVV10 single point with band energies, 5 runs (12 atoms, 48 k-points): from 5 s (bands at 86 k-points) to 38 s (bands at 320 k-points) on 16 vCPUs, summing to 89 s.", "r²SCAN+rVV10 single point with band energies (12 atoms, 48 k-points, bands at 1 k-point): 9 s on 4 vCPUs (Intel Xeon).", "BoltzTraP2, band interpolation and Boltzmann transport (12 atoms, 4 bands, 607 irreducible k-points): 9 s on 4 vCPUs (AMD EPYC).", "Together these used 25 vCPU-minutes."]}}